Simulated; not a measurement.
{"formula": "HfSe3", "space_group": "Cmcm", "property": "effective masses", "method": {"name": "r²SCAN+rVV10 without spin–orbit coupling or phonons, as the bare bands' conductivity masses, averaged over each edge's carriers at 300 K", "program": "The DFT code and BoltzTraP2 26.3.1"}, "notes": ["The layers lie in the ac plane.", "A carrier's mass is the harmonic mean over directions.", "The distance to the next band is the least at one k-point, among the states within 0.1 eV of the edge.", "Coordinates of k are in the reciprocal axes of the conventional cell."], "caution": "Some of these results are doubtful; see the notes after them.", "structure": {"cell": {"a": 5.403, "b": 19.08, "c": 3.726}, "sites": [["Hf", "4c", 0, 0.1731, 0.25], ["Se", "4c", 0, 0.7239, 0.25], ["Se", "8g", 0.2185, 0.9113, 0.25]], "relaxed_in": "r²SCAN+rVV10", "starting_structure": "a calculated one from the Alexandria database"}, "values": {"electron_mass_mₑ": 0.35, "electron_masses_by_direction_mₑ": {"along a": 0.13, "along b": 2.0, "along c": 4.2}, "electron_mass_within_layers_mₑ": 0.25, "electron_density_of_states_mass_mₑ": 1.2, "effective_density_of_conduction_states_at_300_K_per_cm3": 3.5e+19, "conduction_bottom_at": "near k = (0.49, 0, 0.01)", "distance_to_the_next_conduction_band_eV": 0.24, "hole_mass_mₑ": 0.62, "hole_masses_by_direction_mₑ": {"along a": 0.43, "along c": 0.52, "along b": 1.6}, "hole_mass_within_layers_mₑ": 0.47, "hole_density_of_states_mass_mₑ": 0.72, "effective_density_of_valence_states_at_300_K_per_cm3": 1.5e+19, "valence_top_at": "zone-boundary point k = (0, 1, 0)", "distance_to_the_next_valence_band_eV": 0.06}, "measured": ["Measured on HfSe3 (P21/m): hole mass 1.17 m_e (along a, nano-ARPES).", "Measured on HfSe3 (P21/m): hole mass 0.27 m_e (along b, nano-ARPES)."], "ground_state": {"method": "r²SCAN+rVV10", "program": "dft", "energy_above_hull_meV_per_atom": 7, "magnetic_order": "none"}, "notes_on_the_results": {"notes": ["The gap of these bands, 0.36 eV, is well under HSE06's with spin–orbit coupling, 0.73, so a light band's mass is probably too light.", "The remaining notes are on the crystal's structure and ground state.", "The crystal lies 7 meV per atom above another structure of this formula, one from the Materials Project in space group P2_1/m.", "In r²SCAN+rVV10, a gap as narrow as this crystal's is often half the real one, or less."], "on_the_method": {"known_error": "These bands' gap is far from HSE06's, which our tests don't cover, and a light band's mass can then be off by a factor of two or more."}}, "run_times": {"this_property": ["r²SCAN+rVV10 single point with band energies, 2 runs (8 atoms, 120 k-points): 12 s (bands at 1 k-point) and 19 s (bands at 65 k-points) on 4 vCPUs (AMD EPYC).", "r²SCAN+rVV10 single point with band energies, 5 runs (8 atoms, 120 k-points): from 10 s (bands at 250 k-points) to 15 s (bands at 320 k-points) on 16 vCPUs (AMD EPYC), summing to 65 s.", "BoltzTraP2, band interpolation and Boltzmann transport (8 atoms, 5 bands, 773 irreducible k-points): 48 s on 4 vCPUs (AMD EPYC).", "Together these used 23 vCPU-minutes."]}}